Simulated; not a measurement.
{"formula": "CaRh3GaSn", "space_group": "P-6m2", "property": "electric field gradients and quadrupole couplings", "method": {"name": "r²SCAN", "program": "dft", "known_error": "In our tests on 74 crystals, 83 quadrupole couplings of various elements lay typically 10% from the measured ones, and within 25% four times in five, though small ones can be far off."}, "notes": ["The gradients are for atoms at rest. Vzz is the tensor's principal value of largest size. A coupling is the size of eQVzz/h, for the isotope's tabulated quadrupole moment Q (Stone, IAEA, INDC(NDS)-0833, 2021).", "Spin–orbit coupling is left out, which can move the gradients at and beside Sn. In our tests it moved some heavy elements' by next to nothing, and Bi's in Bi₂Se₃ by over half."], "caution": "Some of these results are doubtful; see the notes after them.", "structure": {"cell": {"a": 5.741, "c": 3.889}, "sites": [["Ca", "1a", 0, 0, 0], ["Rh", "3k", 0.4932, 0.5068, 0.5], ["Ga", "1c", "1/3", "2/3", 0], ["Sn", "1e", "2/3", "1/3", 0]], "relaxed_in": "r²SCAN", "starting_structure": "a calculated one from the Open Quantum Materials Database"}, "values": {"sites": {"Ca": {"Vzz_1e21_V_per_m2": 0.87, "asymmetry": 0.0, "isotope": "43Ca", "quadrupole_coupling_size_MHz": 0.856, "highest_NQR_line_MHz": 0.183}, "Rh": {"Vzz_1e21_V_per_m2": 6.87, "asymmetry": 0.37}, "Ga": {"Vzz_1e21_V_per_m2": -9.65, "asymmetry": 0.0, "Vzz_axis": "along c", "isotope": "69Ga", "quadrupole_coupling_size_MHz": 39.9, "highest_NQR_line_MHz": 19.9}, "Sn": {"Vzz_1e21_V_per_m2": -14.7, "asymmetry": 0.0}}}, "ground_state": {"method": "r²SCAN", "program": "dft", "energy_above_hull_meV_per_atom": 31, "magnetic_order": "none"}, "notes_on_the_results": {"notes": ["By Löwdin's projections, Ga's p orbital along the axis of Vzz holds 0.84 electrons, and the two across it 0.72 each on average. These counts move charge from anions to cations, so they compare only between sites with like neighbours, and to about 0.03 electron. In our tests an imbalance of under 0.2 electron followed the gradient poorly.", "At Ca, Rh and Sn, a coarser mesh of k-points may change the gradient by up to a quarter, or by 0.04 × 10²¹ V/m² where it is small."]}, "run_times": {"this_property": ["r²SCAN single point with electric field gradients, 2 runs (6 atoms): 30 s (1,936 k-points) and 41 s (4,116 k-points) on 4 vCPUs (AMD EPYC).", "r²SCAN single point (6 atoms, 1,053 k-points): 22 s on 4 vCPUs (AMD EPYC).", "Together these used 6.2 vCPU-minutes."]}}